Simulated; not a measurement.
{"material": "TiSi₂ on 3C-SiC(001)", "family": "contacts to silicon carbide", "design": {"semiconductor": "3C-SiC", "face": "(001)", "contact": "TiSi2"}, "name": "TiSi₂ on 3C-SiC(001)", "semiconductor": "3C-SiC", "semiconductor_face": "(001)", "contact": "TiSi2", "contact_structure": "C54", "contact_space_group": "Fddd", "spin": "none, so any magnetic order is left out", "terminating_element": null, "segregated_element": null, "method": "Periodic cells of alternating semiconductor and contact, each with two interfaces and its own orientation of the contact, which takes the strain. The learned potential PET-MAD chose each cell's endings and arrangement. Our DFT code then relaxed all but the semiconductor's middle in r²SCAN (PAW, 480 eV). A barrier joins r²SCAN's Fermi level to the bulk's HSE06 band edges through the electrostatic potential in that middle, with spin–orbit coupling in the valence edge. It and the interface energy are means of the cell's two interfaces. The interface energy is against the bulk semiconductor and the strained contact, whose strain energy is the learned potential's, at the chemical potentials given, and against the pure element for any added atoms. A relaxation has settled once its forces are under 0.12 eV/Å and the next step promises under 0.03 eV, or once they are under 0.35 eV/Å and two steps have gained under 0.03 eV.", "check_against_measurements": {"summary": "This method failed its comparison with measurements on such contacts. Against 8 published barriers of cleanly laid or reacted contacts on bare 6H-SiC, it was 0.39 eV off (root mean square), and 0.18 eV too high on average. Seven more, on oxygen-covered 3C-SiC, were 0.71 eV too low. Over all 15, the difference between two contacts was 0.51 eV off, which is worse than the 0.41 eV of predicting none, and had the right sign in only 12 of 23 pairs that differ by 0.2 eV or more. Most compounds, and interface energies, are unchecked. The calculated gaps are 0.11 to 0.14 eV under the measured ones in Hara's thesis (Kyoto University). So these values are this method's, and aren't known to be a real contact's.", "properties": {}}, "notes": ["every interface is clean and at 0 K; the search lets the outer 3 to 4 Å of each crystal mix, which for a reactive metal can take up most or all of the contact, as that may be only 11 Å thick", "the search is short and can miss the lowest arrangement, and the barriers have no image lowering or band bending", "the k-mesh is shifted to leave out the zone's centre, so states at a band's very edge aren't sampled; a negative barrier means that the Fermi level lies in the band, and its size is rough", "VASP supplied the band edges' small steps from the k-mesh to the true extrema, and the spin–orbit shift"], "electron_barrier_eV": 0.22, "hole_barrier_eV": 2.0, "hse06_band_gap_eV": 2.22, "interface_energy_J_per_m2": 2.31, "values_are": "means over the cells", "cells_without_a_result": 0, "barrier_standard_error_eV": 0.16, "barrier_standard_error_is": "from the 0.27 eV by which such a contact's cells usually scatter", "chemical_potentials_against_the_elements_eV": {"Si": -0.36, "C": -0.36, "Ti": -0.87}, "cells": [{"contact_face": "(011)", "contact_strains_percent": [4.0, -3.4], "area_angstrom2": 56.9, "formula": "C54Si100Ti20", "electron_barrier_eV": 0.32, "hole_barrier_eV": 1.9, "interface_energy_J_per_m2": 2.15, "rough_electron_barriers_at_the_semiconductors_upper_and_lower_faces_from_the_field_in_its_middle_eV": [0.4, 0.24], "k_mesh": [4, 4, 1], "largest_force_eV_per_angstrom": 0.07, "relaxation_settled": true, "thickest_mixed_layer_angstrom": 0.0, "contact_atoms": 60, "contact_atoms_over_3.6_angstrom_from_the_semiconductors": 40, "structure_from_the_learned_potential": {"lattice_angstrom": [[6.157, 0.0, 0.0], [0.0, 9.236, 0.0], [-0.684, -4.634, 36.497]], "species": ["Si", "Si", "Si", "Si", "Si", "Si", "Si", "Si", "Ti", "Ti", "Ti", "Ti", "Si", "Si", "Si", "Si", "Si", "Si", "Si", "Si", "Si", "Si", "C", "C", "C", "C", "C", "C", "Si", "Si", "Si", "Si", "Si", "Si", "C", "C", "C", "C", "C", "C", "Si", "Si", "Si", "Si", "Si", "Si", "C", "C", "C", "C", "C", "C", "Si", "Si", "Si", "Si", "Si", "Si", "C", "C", "C", "C", "C", "C", "Si", "Si", "Si", "Si", "Si", "Si", "C", "C", "C", "C", "C", "C", "Si", "Si", "Si", "Si", "Si", "Si", "C", "C", "C", "C", "C", "C", "Si", "Si", "Si", "Si", "Si", "Si", "C", "C", "C", "C", "C", "C", "Si", "Si", "Si", "Si", "Si", "Si", "C", "C", "C", "C", "C", "C", "Si", "Si", "Si", "Si", "Si", "Si", "C", "C", "C", "C", "C", "C", "Si", "Si", "Si", "Si", "Si", "Si", "Si", "Si", "Si", "Si", "Ti", "Ti", "Ti", "Ti", "Si", "Si", "Si", "Si", "Si", "Si", "Si", "Si", "Ti", "Ti", "Ti", "Ti", "Si", "Si", "Si", "Si", "Si", "Si", "Si", "Si", "Ti", "Ti", "Ti", "Ti", "Si", "Si", "Si", "Si", "Si", "Si", "Si", "Si", "Ti", "Ti", "Ti", "Ti"], "cartesian_positions_angstrom": [[5.902, 7.536, -14.932], [2.826, 1.72, -14.932], [5.908, 2.888, -14.918], [2.832, 6.368, -14.918], [1.802, 3.941, -13.833], [4.88, 5.311, -13.834], [4.76, 0.542, -13.813], [1.682, 8.713, -13.809], [4.013, 2.891, -12.942], [0.933, 6.363, -12.944], [3.722, 7.53, -12.776], [0.644, 1.725, -12.775], [6.038, 8.493, -12.096], [2.962, 0.764, -12.094], [6.13, 4.15, -12.067], [3.05, 5.108, -12.072], [4.829, 1.558, -10.433], [1.748, 7.689, -10.434], [4.397, 7.726, -10.336], [1.321, 1.518, -10.335], [1.534, 4.633, -10.3], [4.612, 4.612, -10.299], [1.529, 9.217, -9.276], [4.607, 0.029, -9.277], [4.613, 3.067, -9.258], [1.532, 6.18, -9.26], [1.555, 3.068, -9.255], [4.631, 6.177, -9.256], [6.147, 9.221, -8.184], [3.069, 0.022, -8.183], [3.086, 3.065, -8.169], [0.006, 6.179, -8.17], [6.158, 3.083, -8.163], [3.077, 6.162, -8.164], [6.156, 1.533, -7.092], [3.077, 7.71, -7.091], [0.005, 4.628, -7.087], [3.084, 4.616, -7.088], [3.072, 1.541, -7.075], [6.149, 7.702, -7.076], [4.622, 4.62, -5.991], [1.543, 4.619, -5.991], [1.538, 7.702, -5.99], [4.617, 1.538, -5.99], [1.534, 1.54, -5.988], [4.613, 7.7, -5.988], [1.538, 3.08, -4.903], [1.54, 6.16, -4.905], [1.538, 0.002, -4.901], [4.619, 3.079, -4.904], [4.616, 6.159, -4.903], [4.617, 0.002, -4.901], [3.079, 0.0, -3.81], [3.079, 3.079, -3.81], [3.079, 6.157, -3.81], [6.157, 0.0, -3.81], [6.157, 3.079, -3.81], [6.157, 6.157, -3.81], [3.079, 1.539, -2.721], [3.079, 4.618, -2.721], [3.079, 7.696, -2.721], [6.157, 1.539, -2.721], [6.157, 4.618, -2.721], [6.157, 7.696, -2.721], [4.618, 7.696, -1.633], [4.618, 1.539, -1.633], [4.618, 4.618, -1.633], [1.539, 7.696, -1.633], [1.539, 1.539, -1.633], [1.539, 4.618, -1.633], [4.618, 0.0, -0.544], [4.618, 3.079, -0.544], [4.618, 6.157, -0.544], [1.539, 0.0, -0.544], [1.539, 3.079, -0.544], [1.539, 6.157, -0.544], [0.0, 6.157, 0.544], [0.0, 0.0, 0.544], [0.0, 3.079, 0.544], [3.079, 6.157, 0.544], [3.079, 0.0, 0.544], [3.079, 3.079, 0.544], [0.0, 7.696, 1.633], [0.0, 1.539, 1.633], [0.0, 4.618, 1.633], [3.079, 7.696, 1.633], [3.079, 1.539, 1.633], [3.079, 4.618, 1.633], [1.539, 4.618, 2.721], [1.539, 7.696, 2.721], [1.539, 1.539, 2.721], [4.618, 4.618, 2.721], [4.618, 7.696, 2.721], [4.618, 1.539, 2.721], [1.539, 6.157, 3.81], [1.539, 0.0, 3.81], [1.539, 3.079, 3.81], [4.618, 6.157, 3.81], [4.618, 0.0, 3.81], [4.618, 3.079, 3.81], [3.079, 3.089, 4.894], [3.077, 6.152, 4.903], [3.08, -0.008, 4.892], [6.156, 3.08, 4.903], [6.158, 6.143, 4.894], [6.158, 0.004, 4.892], [3.088, 1.542, 5.959], [0.009, 7.69, 5.959], [0.002, 1.544, 6.0], [3.081, 7.687, 6.0], [3.066, 4.621, 6.017], [6.146, 4.61, 6.016], [1.577, 1.55, 7.051], [4.656, 7.679, 7.053], [4.592, 1.536, 7.068], [1.514, 7.692, 7.068], [1.525, 4.618, 7.116], [4.604, 4.611, 7.116], [4.642, 9.212, 8.129], [1.565, 0.017, 8.128], [1.564, 3.063, 8.18], [4.645, 6.165, 8.182], [1.484, 6.167, 8.212], [4.56, 3.061, 8.21], [3.097, 8.899, 9.158], [0.02, 0.326, 9.158], [6.139, 2.782, 9.188], [3.063, 6.443, 9.191], [3.049, 3.062, 9.386], [6.13, 6.162, 9.388], [0.517, 4.076, 11.071], [3.594, 5.14, 11.075], [0.531, 8.423, 11.09], [3.613, 0.79, 11.097], [5.867, 1.702, 11.741], [2.788, 7.515, 11.744], [5.773, 6.288, 11.924], [2.698, 2.929, 11.926], [1.823, 0.576, 12.708], [4.906, 8.642, 12.708], [1.828, 5.273, 12.755], [4.91, 3.943, 12.756], [3.801, 6.359, 13.854], [0.726, 2.857, 13.852], [0.727, 7.503, 13.887], [3.804, 1.713, 13.89], [2.849, 4.02, 14.768], [2.849, 8.638, 14.773], [5.93, 0.579, 14.774], [5.93, 5.198, 14.769], [1.897, 1.699, 15.73], [1.908, 6.321, 15.72], [4.984, 2.899, 15.72], [4.974, 7.521, 15.728], [3.915, 5.196, 16.782], [3.917, 0.579, 16.794], [0.836, 4.022, 16.785], [0.838, 8.639, 16.796], [6.041, 6.326, 17.721], [6.046, 1.707, 17.719], [2.965, 2.893, 17.723], [2.97, 7.513, 17.72], [5.095, 4.019, 18.649], [5.101, 8.644, 18.664], [2.014, 5.203, 18.648], [2.021, 0.578, 18.664], [0.957, 7.517, 19.724], [0.956, 2.899, 19.714], [4.034, 6.321, 19.716], [4.035, 1.703, 19.726], [3.097, 8.639, 20.684], [3.071, 4.013, 20.655], [-0.005, 5.209, 20.658], [0.021, 0.583, 20.685]]}, "structure_relaxed_in_r2scan": {"lattice_angstrom": [[6.157, 0.0, 0.0], [0.0, 9.236, 0.0], [-0.654, -4.628, 36.395]], "species": ["Si", "Si", "Si", "Si", "Si", "Si", "Si", "Si", "Ti", "Ti", "Ti", "Ti", "Si", "Si", "Si", "Si", "Si", "Si", "Si", "Si", "Si", "Si", "C", "C", "C", "C", "C", "C", "Si", "Si", "Si", "Si", "Si", "Si", "C", "C", "C", "C", "C", "C", "Si", "Si", "Si", "Si", "Si", "Si", "C", "C", "C", "C", "C", "C", "Si", "Si", "Si", "Si", "Si", "Si", "C", "C", "C", "C", "C", "C", "Si", "Si", "Si", "Si", "Si", "Si", "C", "C", "C", "C", "C", "C", "Si", "Si", "Si", "Si", "Si", "Si", "C", "C", "C", "C", "C", "C", "Si", "Si", "Si", "Si", "Si", "Si", "C", "C", "C", "C", "C", "C", "Si", "Si", "Si", "Si", "Si", "Si", "C", "C", "C", "C", "C", "C", "Si", "Si", "Si", "Si", "Si", "Si", "C", "C", "C", "C", "C", "C", "Si", "Si", "Si", "Si", "Si", "Si", "Si", "Si", "Si", "Si", "Ti", "Ti", "Ti", "Ti", "Si", "Si", "Si", "Si", "Si", "Si", "Si", "Si", "Ti", "Ti", "Ti", "Ti", "Si", "Si", "Si", "Si", "Si", "Si", "Si", "Si", "Ti", "Ti", "Ti", "Ti", "Si", "Si", "Si", "Si", "Si", "Si", "Si", "Si", "Ti", "Ti", "Ti", "Ti"], "cartesian_positions_angstrom": [[5.827, 7.527, -14.889], [2.748, 1.717, -14.89], [5.843, 2.89, -14.871], [2.765, 6.354, -14.871], [1.747, 3.956, -13.768], [4.825, 5.287, -13.768], [4.727, 0.554, -13.847], [1.649, 8.689, -13.847], [3.936, 2.888, -12.863], [0.857, 6.355, -12.864], [3.636, 7.562, -12.727], [0.557, 1.68, -12.727], [5.953, 8.514, -12.122], [2.875, 0.728, -12.121], [6.092, 4.057, -12.077], [3.013, 5.185, -12.076], [4.829, 1.557, -10.469], [1.751, 7.682, -10.469], [4.398, 7.698, -10.328], [1.32, 1.541, -10.328], [1.501, 4.638, -10.323], [4.581, 4.601, -10.323], [1.538, 9.216, -9.289], [4.617, 0.022, -9.289], [4.618, 3.059, -9.264], [1.539, 6.18, -9.265], [1.561, 3.08, -9.253], [4.64, 6.158, -9.253], [6.153, 9.214, -8.19], [3.074, 0.023, -8.19], [3.091, 3.061, -8.167], [0.013, 6.177, -8.167], [6.16, 3.085, -8.161], [3.081, 6.153, -8.161], [6.16, 1.531, -7.097], [3.082, 7.707, -7.096], [0.013, 4.627, -7.084], [3.092, 4.611, -7.084], [3.074, 1.537, -7.076], [6.153, 7.7, -7.076], [4.627, 4.62, -5.99], [1.548, 4.617, -5.99], [1.542, 7.701, -5.994], [4.62, 1.536, -5.995], [1.537, 1.537, -5.991], [4.615, 7.7, -5.991], [1.54, 3.077, -4.902], [1.542, 6.159, -4.905], [1.539, 0.0, -4.902], [4.621, 3.077, -4.905], [4.618, 6.159, -4.903], [4.618, 0.001, -4.902], [3.079, 0.0, -3.81], [3.079, 3.079, -3.81], [3.079, 6.157, -3.81], [6.157, 0.0, -3.81], [6.157, 3.079, -3.81], [6.157, 6.157, -3.81], [3.079, 1.539, -2.721], [3.079, 4.618, -2.721], [3.079, 7.696, -2.721], [6.157, 1.539, -2.721], [6.157, 4.618, -2.721], [6.157, 7.696, -2.721], [4.618, 7.696, -1.633], [4.618, 1.539, -1.633], [4.618, 4.618, -1.633], [1.539, 7.696, -1.633], [1.539, 1.539, -1.633], [1.539, 4.618, -1.633], [4.618, 0.0, -0.544], [4.618, 3.079, -0.544], [4.618, 6.157, -0.544], [1.539, 0.0, -0.544], [1.539, 3.079, -0.544], [1.539, 6.157, -0.544], [0.0, 6.157, 0.544], [0.0, 0.0, 0.544], [0.0, 3.079, 0.544], [3.079, 6.157, 0.544], [3.079, 0.0, 0.544], [3.079, 3.079, 0.544], [0.0, 7.696, 1.633], [0.0, 1.539, 1.633], [0.0, 4.618, 1.633], [3.079, 7.696, 1.633], [3.079, 1.539, 1.633], [3.079, 4.618, 1.633], [1.539, 4.618, 2.721], [1.539, 7.696, 2.721], [1.539, 1.539, 2.721], [4.618, 4.618, 2.721], [4.618, 7.696, 2.721], [4.618, 1.539, 2.721], [1.539, 6.157, 3.81], [1.539, 0.0, 3.81], [1.539, 3.079, 3.81], [4.618, 6.157, 3.81], [4.618, 0.0, 3.81], [4.618, 3.079, 3.81], [3.08, 3.091, 4.9], [3.078, 6.154, 4.911], [3.081, -0.007, 4.899], [6.156, 3.08, 4.911], [6.158, 6.144, 4.9], [6.159, 0.006, 4.899], [3.09, 1.543, 5.956], [0.012, 7.691, 5.956], [0.005, 1.544, 6.009], [3.083, 7.69, 6.009], [3.068, 4.624, 6.017], [6.147, 4.611, 6.017], [1.588, 1.551, 7.059], [4.666, 7.683, 7.059], [4.589, 1.535, 7.077], [1.51, 7.699, 7.076], [1.526, 4.623, 7.122], [4.605, 4.61, 7.122], [4.648, 9.211, 8.135], [1.569, 0.022, 8.135], [1.568, 3.069, 8.183], [4.647, 6.165, 8.182], [1.478, 6.172, 8.215], [4.557, 3.061, 8.216], [3.1, 8.881, 9.181], [0.021, 0.35, 9.181], [6.143, 2.785, 9.201], [3.064, 6.447, 9.201], [3.044, 3.065, 9.397], [6.122, 6.168, 9.396], [0.515, 4.063, 11.083], [3.593, 5.164, 11.082], [0.556, 8.398, 11.067], [3.634, 0.829, 11.069], [5.885, 1.703, 11.77], [2.806, 7.523, 11.77], [5.788, 6.275, 11.938], [2.71, 2.952, 11.938], [1.833, 0.584, 12.67], [4.913, 8.642, 12.67], [1.834, 5.27, 12.747], [4.912, 3.956, 12.747], [3.796, 6.349, 13.843], [0.717, 2.877, 13.844], [0.747, 7.516, 13.85], [3.825, 1.709, 13.85], [2.82, 4.014, 14.77], [2.825, 8.642, 14.762], [5.904, 0.584, 14.762], [5.898, 5.211, 14.771], [1.843, 1.698, 15.713], [1.857, 6.324, 15.712], [4.935, 2.901, 15.712], [4.921, 7.527, 15.713], [3.904, 5.208, 16.736], [3.911, 0.592, 16.745], [0.826, 4.016, 16.736], [0.833, 8.633, 16.745], [6.003, 6.323, 17.686], [6.023, 1.702, 17.686], [2.924, 2.901, 17.687], [2.944, 7.522, 17.687], [5.035, 4.014, 18.616], [5.047, 8.648, 18.64], [1.956, 5.21, 18.616], [1.968, 0.576, 18.64], [0.928, 7.529, 19.678], [0.927, 2.9, 19.674], [4.005, 6.324, 19.674], [4.007, 1.694, 19.678], [3.059, 8.637, 20.643], [3.03, 4.015, 20.594], [-0.049, 5.208, 20.594], [-0.019, 0.586, 20.643]]}}, {"contact_face": "(113)", "contact_strains_percent": [4.5, 1.4], "area_angstrom2": 75.8, "formula": "C80Si128Ti21", "electron_barrier_eV": 0.18, "hole_barrier_eV": 2.05, "interface_energy_J_per_m2": 2.43, "rough_electron_barriers_at_the_semiconductors_upper_and_lower_faces_from_the_field_in_its_middle_eV": [0.12, 0.23], "k_mesh": [4, 4, 1], "largest_force_eV_per_angstrom": 0.101, "relaxation_settled": true, "thickest_mixed_layer_angstrom": 0.0, "contact_atoms": 62, "contact_atoms_over_3.6_angstrom_from_the_semiconductors": 40, "structure_from_the_learned_potential": {"lattice_angstrom": [[-6.157, 6.157, 0.0], [-3.079, -9.236, 0.0], [3.484, -2.021, 35.805]], "species": ["Ti", "Si", "Si", "Ti", "Si", "Si", "Si", "Si", "Si", "Ti", "Ti", "Si", "Ti", "Ti", "Si", "Si", "Si", "Si", "Si", "Si", "Si", "Si", "Si", "Si", "Si", "Si", "C", "C", "C", "C", "C", "C", "C", "C", "Si", "Si", "Si", "Si", "Si", "Si", "Si", "Si", "C", "C", "C", "C", "C", "C", "C", "C", "Si", "Si", "Si", "Si", "Si", "Si", "Si", "Si", "C", "C", "C", "C", "C", "C", "C", "C", "Si", "Si", "Si", "Si", "Si", "Si", "Si", "Si", "C", "C", "C", "C", "C", "C", "C", "C", "Si", "Si", "Si", "Si", "Si", "Si", "Si", "Si", "C", "C", "C", "C", "C", "C", "C", "C", "Si", "Si", "Si", "Si", "Si", "Si", "Si", "Si", "C", "C", "C", "C", "C", "C", "C", "C", "Si", "Si", "Si", "Si", "Si", "Si", "Si", "Si", "C", "C", "C", "C", "C", "C", "C", "C", "Si", "Si", "Si", "Si", "Si", "Si", "Si", "Si", "C", "C", "C", "C", "C", "C", "C", "C", "Si", "Si", "Si", "Si", "Si", "Si", "Si", "Si", "C", "C", "C", "C", "C", "C", "C", "C", "Si", "Si", "Si", "Si", "Si", "Si", "Si", "Si", "C", "C", "C", "C", "C", "C", "C", "C", "Si", "Si", "Si", "Si", "Si", "Si", "Si", "Si", "Ti", "Si", "Si", "Si", "Si", "Ti", "Ti", "Si", "Ti", "Ti", "Si", "Si", "Si", "Si", "Si", "Ti", "Si", "Ti", "Si", "Ti", "Ti", "Si", "Si", "Si", "Si", "Si", "Si", "Si", "Si", "Ti", "Ti", "Ti", "Ti", "Si", "Si", "Si", "Si", "Si", "Si", "Si", "Si", "Ti", "Ti"], "cartesian_positions_angstrom": [[-5.594, 2.013, -14.742], [-1.981, -0.648, -14.626], [-3.465, -5.176, -14.681], [-7.07, -2.578, -14.675], [-6.923, -5.395, -14.04], [-5.172, -0.545, -13.994], [-3.1, -7.79, -13.8], [-1.616, -3.274, -13.81], [-4.713, -3.476, -13.428], [-7.566, 0.222, -13.067], [-6.113, 4.833, -12.878], [-4.125, 1.27, -12.638], [-4.64, -5.979, -12.592], [-3.111, -1.584, -12.556], [-1.819, 0.647, -12.5], [-6.564, -4.205, -12.066], [-6.167, -1.778, -12.015], [-2.875, -4.187, -11.915], [-1.498, -1.537, -10.428], [-4.962, 1.514, -10.378], [-4.401, -1.55, -10.348], [-5.02, 4.652, -10.323], [-4.212, -7.673, -10.308], [-4.594, -4.637, -10.316], [-7.967, -1.504, -10.305], [-7.384, 1.527, -10.274], [-4.646, 3.078, -9.327], [-1.527, 0.014, -9.287], [-4.629, -0.005, -9.286], [-4.624, -3.082, -9.273], [-1.504, -3.058, -9.251], [-7.731, -3.072, -9.253], [-4.605, -6.151, -9.238], [-7.689, 0.001, -9.214], [-3.072, 0.025, -8.211], [-3.1, 3.072, -8.215], [-6.176, -3.083, -8.193], [-3.056, -3.078, -8.182], [-6.147, -0.026, -8.155], [-6.156, 3.087, -8.146], [-0.018, 0.01, -8.14], [-3.064, -6.132, -8.133], [-3.077, -1.525, -7.108], [-6.166, -4.626, -7.109], [-3.087, 1.548, -7.105], [-6.156, -1.559, -7.081], [-6.15, 1.533, -7.077], [-3.077, -4.597, -7.069], [-3.085, -7.684, -7.063], [-6.152, 4.623, -7.063], [-4.612, -1.542, -5.997], [-4.626, -4.613, -5.995], [-1.551, 1.548, -5.99], [-1.545, -1.534, -5.99], [-4.614, 1.538, -5.99], [-7.691, -4.619, -5.986], [-7.691, 1.543, -5.982], [-7.695, -1.542, -5.982], [-4.619, -3.077, -4.904], [-4.616, -0.003, -4.906], [-4.615, 3.077, -4.901], [-7.695, 0.001, -4.9], [-1.54, -3.073, -4.9], [-1.544, 0.005, -4.904], [-4.622, -6.15, -4.904], [-7.694, -3.08, -4.899], [-3.079, -6.157, -3.81], [-3.079, -3.079, -3.81], [-3.079, 0.0, -3.81], [-6.157, -3.079, -3.81], [-6.157, 0.0, -3.81], [-6.157, 3.079, -3.81], [0.0, 0.0, -3.81], [-6.157, -6.157, -3.81], [-3.079, -4.618, -2.721], [-3.079, -1.539, -2.721], [-3.079, 1.539, -2.721], [-6.157, -1.539, -2.721], [-6.157, 1.539, -2.721], [-6.157, 4.618, -2.721], [-3.079, -7.696, -2.721], [-6.157, -4.618, -2.721], [-7.696, -1.539, -1.633], [-1.539, -4.618, -1.633], [-1.539, -1.539, -1.633], [-4.618, -4.618, -1.633], [-4.618, -1.539, -1.633], [-4.618, 1.539, -1.633], [-7.696, -4.618, -1.633], [-1.539, 1.539, -1.633], [-7.696, 0.0, -0.544], [-1.539, -3.079, -0.544], [-1.539, 0.0, -0.544], [-4.618, -3.079, -0.544], [-4.618, 0.0, -0.544], [-4.618, 3.079, -0.544], [-7.696, -3.079, -0.544], [-4.618, -6.157, -0.544], [-6.157, -3.079, 0.544], [-6.157, 0.0, 0.544], [-6.157, 3.079, 0.544], [-3.079, -6.157, 0.544], [-3.079, -3.079, 0.544], [-3.079, 0.0, 0.544], [-6.157, -6.157, 0.544], [0.0, 0.0, 0.544], [-6.157, -1.539, 1.633], [-6.157, 1.539, 1.633], [-6.157, 4.618, 1.633], [-3.079, -4.618, 1.633], [-3.079, -1.539, 1.633], [-3.079, 1.539, 1.633], [-6.157, -4.618, 1.633], [-3.079, -7.696, 1.633], [-4.618, -4.618, 2.721], [-4.618, -1.539, 2.721], [-4.618, 1.539, 2.721], [-7.696, -1.539, 2.721], [-1.539, -4.618, 2.721], [-1.539, -1.539, 2.721], [-1.539, 1.539, 2.721], [-7.696, -4.618, 2.721], [-4.618, -3.079, 3.81], [-4.618, 0.0, 3.81], [-4.618, 3.079, 3.81], [-7.696, 0.0, 3.81], [-1.539, -3.079, 3.81], [-1.539, 0.0, 3.81], [-4.618, -6.157, 3.81], [-7.696, -3.079, 3.81], [-3.077, -6.155, 4.899], [-3.078, -3.08, 4.898], [-3.079, -0.002, 4.901], [-6.158, -3.085, 4.893], [-6.157, -0.003, 4.898], [-6.156, 3.078, 4.894], [0.0, -0.002, 4.895], [-3.078, 3.078, 4.898], [-6.157, -1.551, 5.985], [-3.076, -7.698, 5.986], [-6.152, 4.615, 5.986], [-6.161, 1.542, 5.989], [-6.159, -4.619, 5.995], [-3.082, 1.539, 5.996], [-3.076, -1.546, 5.996], [-3.079, -4.615, 5.998], [-4.612, -7.694, 7.07], [-7.693, -1.554, 7.07], [-4.622, -1.557, 7.072], [-1.527, -1.547, 7.074], [-4.628, 1.544, 7.076], [-4.621, -4.614, 7.08], [-1.536, -4.614, 7.082], [-4.62, 4.613, 7.08], [-4.633, -0.014, 8.143], [-7.702, -0.017, 8.152], [-1.501, -0.003, 8.156], [-4.639, -6.151, 8.169], [-7.673, -3.09, 8.187], [-1.532, -3.073, 8.194], [-4.642, 3.086, 8.194], [-4.613, -3.085, 8.201], [-3.066, -0.004, 9.173], [-3.088, -6.164, 9.221], [-6.17, -0.019, 9.235], [-3.1, 3.082, 9.258], [-9.198, -3.088, 9.276], [-6.147, -3.091, 9.288], [-3.064, -3.072, 9.286], [-6.172, 3.078, 9.312], [-3.119, 1.518, 10.263], [-3.023, -1.497, 10.318], [-3.072, -7.684, 10.331], [-3.06, -4.64, 10.323], [-6.203, 1.51, 10.353], [-6.145, -1.559, 10.384], [-6.171, -4.627, 10.423], [-6.133, 4.621, 10.442], [-1.586, 1.315, 11.292], [-4.636, 1.249, 11.337], [-4.531, -1.118, 11.357], [-7.713, -1.216, 11.429], [-4.569, -4.697, 11.429], [-1.546, -1.214, 11.454], [-7.726, 1.181, 11.446], [-4.612, 4.588, 11.589], [-5.79, -2.72, 12.634], [-5.02, -6.471, 13.077], [-4.972, 2.683, 13.144], [-8.26, -2.774, 13.256], [-3.162, -2.01, 13.462], [-1.644, 0.162, 13.627], [-3.48, -4.569, 13.698], [-7.296, 2.541, 13.645], [-4.901, -0.071, 13.946], [-6.659, -4.76, 14.233], [-3.128, -7.062, 14.466], [-3.188, 1.744, 14.954], [-4.835, -2.87, 15.024], [-7.355, 0.541, 15.022], [-5.944, 5.207, 15.185], [-7.099, -2.008, 15.763], [-2.888, -0.862, 15.662], [-5.447, 2.638, 15.743], [-4.534, -5.528, 15.793], [-1.028, 0.954, 16.479], [-2.552, -3.657, 16.315], [-5.112, -0.077, 16.515], [-6.69, -4.638, 16.714], [-2.202, -6.344, 17.212], [-0.701, -1.829, 17.219], [-3.274, 1.801, 17.443], [-4.78, -2.828, 17.457], [-6.526, 1.627, 17.852], [-8.103, -2.97, 17.978], [-4.465, -5.516, 18.267], [-2.933, -0.91, 18.169], [-6.185, -1.042, 18.632], [-4.645, 3.549, 18.715], [-4.118, -8.226, 19.0], [-2.546, -3.614, 18.927], [-4.283, 0.837, 19.481], [-5.881, -3.776, 19.529], [-2.27, -6.374, 19.733], [-0.741, -1.721, 19.684], [-5.542, -6.504, 20.347], [-3.95, -1.922, 20.229], [-6.515, 1.758, 20.387], [-8.089, -2.955, 20.574]]}, "structure_relaxed_in_r2scan": {"lattice_angstrom": [[-6.157, 6.157, 0.0], [-3.079, -9.236, 0.0], [3.426, -1.991, 35.814]], "species": ["Ti", "Si", "Si", "Ti", "Si", "Si", "Si", "Si", "Si", "Ti", "Ti", "Si", "Ti", "Ti", "Si", "Si", "Si", "Si", "Si", "Si", "Si", "Si", "Si", "Si", "Si", "Si", "C", "C", "C", "C", "C", "C", "C", "C", "Si", "Si", "Si", "Si", "Si", "Si", "Si", "Si", "C", "C", "C", "C", "C", "C", "C", "C", "Si", "Si", "Si", "Si", "Si", "Si", "Si", "Si", "C", "C", "C", "C", "C", "C", "C", "C", "Si", "Si", "Si", "Si", "Si", "Si", "Si", "Si", "C", "C", "C", "C", "C", "C", "C", "C", "Si", "Si", "Si", "Si", "Si", "Si", "Si", "Si", "C", "C", "C", "C", "C", "C", "C", "C", "Si", "Si", "Si", "Si", "Si", "Si", "Si", "Si", "C", "C", "C", "C", "C", "C", "C", "C", "Si", "Si", "Si", "Si", "Si", "Si", "Si", "Si", "C", "C", "C", "C", "C", "C", "C", "C", "Si", "Si", "Si", "Si", "Si", "Si", "Si", "Si", "C", "C", "C", "C", "C", "C", "C", "C", "Si", "Si", "Si", "Si", "Si", "Si", "Si", "Si", "C", "C", "C", "C", "C", "C", "C", "C", "Si", "Si", "Si", "Si", "Si", "Si", "Si", "Si", "C", "C", "C", "C", "C", "C", "C", "C", "Si", "Si", "Si", "Si", "Si", "Si", "Si", "Si", "Ti", "Si", "Si", "Si", "Si", "Ti", "Ti", "Si", "Ti", "Ti", "Si", "Si", "Si", "Si", "Si", "Ti", "Si", "Ti", "Si", "Ti", "Ti", "Si", "Si", "Si", "Si", "Si", "Si", "Si", "Si", "Ti", "Ti", "Ti", "Ti", "Si", "Si", "Si", "Si", "Si", "Si", "Si", "Si", "Ti", "Ti"], "cartesian_positions_angstrom": [[-5.57, 1.999, -14.765], [-1.954, -0.674, -14.634], [-3.435, -5.213, -14.71], [-7.036, -2.609, -14.71], [-6.907, -5.438, -13.99], [-5.194, -0.567, -14.051], [-3.016, -7.815, -13.731], [-1.555, -3.244, -13.791], [-4.664, -3.515, -13.489], [-7.522, 0.268, -13.071], [-6.073, 4.832, -12.874], [-4.152, 1.191, -12.66], [-4.54, -5.958, -12.598], [-3.106, -1.593, -12.539], [-1.814, 0.656, -12.561], [-6.506, -4.207, -12.042], [-6.236, -1.781, -12.011], [-2.85, -4.139, -11.92], [-1.5, -1.555, -10.434], [-4.941, 1.509, -10.382], [-4.414, -1.556, -10.353], [-4.981, 4.657, -10.301], [-4.245, -7.683, -10.323], [-4.624, -4.634, -10.322], [-7.96, -1.511, -10.29], [-7.384, 1.524, -10.279], [-4.645, 3.076, -9.313], [-1.525, 0.002, -9.284], [-4.633, -0.012, -9.278], [-4.626, -3.088, -9.263], [-1.504, -3.067, -9.235], [-7.739, -3.071, -9.221], [-4.609, -6.154, -9.237], [-7.689, 0.003, -9.207], [-3.075, 0.021, -8.211], [-3.098, 3.07, -8.206], [-6.175, -3.085, -8.181], [-3.059, -3.084, -8.179], [-6.148, -0.031, -8.15], [-6.157, 3.082, -8.14], [-0.025, 0.004, -8.129], [-3.07, -6.13, -8.134], [-3.077, -1.529, -7.106], [-6.166, -4.629, -7.099], [-3.088, 1.543, -7.099], [-6.157, -1.559, -7.071], [-6.149, 1.529, -7.071], [-3.076, -4.601, -7.062], [-3.088, -7.685, -7.061], [-6.155, 4.618, -7.054], [-4.612, -1.543, -5.996], [-4.626, -4.616, -5.994], [-1.552, 1.548, -5.99], [-1.548, -1.537, -5.989], [-4.614, 1.534, -5.989], [-7.691, -4.62, -5.984], [-7.691, 1.541, -5.981], [-7.697, -1.541, -5.982], [-4.618, -3.079, -4.902], [-4.615, -0.004, -4.902], [-4.615, 3.075, -4.899], [-7.695, 0.0, -4.897], [-1.541, -3.076, -4.898], [-1.544, 0.004, -4.902], [-4.623, -6.153, -4.9], [-7.695, -3.08, -4.896], [-3.079, -6.157, -3.81], [-3.079, -3.079, -3.81], [-3.079, 0.0, -3.81], [-6.157, -3.079, -3.81], [-6.157, 0.0, -3.81], [-6.157, 3.079, -3.81], [0.0, 0.0, -3.81], [-6.157, -6.157, -3.81], [-3.079, -4.618, -2.721], [-3.079, -1.539, -2.721], [-3.079, 1.539, -2.721], [-6.157, -1.539, -2.721], [-6.157, 1.539, -2.721], [-6.157, 4.618, -2.721], [-3.079, -7.696, -2.721], [-6.157, -4.618, -2.721], [-7.696, -1.539, -1.633], [-1.539, -4.618, -1.633], [-1.539, -1.539, -1.633], [-4.618, -4.618, -1.633], [-4.618, -1.539, -1.633], [-4.618, 1.539, -1.633], [-7.696, -4.618, -1.633], [-1.539, 1.539, -1.633], [-7.696, 0.0, -0.544], [-1.539, -3.079, -0.544], [-1.539, 0.0, -0.544], [-4.618, -3.079, -0.544], [-4.618, 0.0, -0.544], [-4.618, 3.079, -0.544], [-7.696, -3.079, -0.544], [-4.618, -6.157, -0.544], [-6.157, -3.079, 0.544], [-6.157, 0.0, 0.544], [-6.157, 3.079, 0.544], [-3.079, -6.157, 0.544], [-3.079, -3.079, 0.544], [-3.079, 0.0, 0.544], [-6.157, -6.157, 0.544], [0.0, 0.0, 0.544], [-6.157, -1.539, 1.633], [-6.157, 1.539, 1.633], [-6.157, 4.618, 1.633], [-3.079, -4.618, 1.633], [-3.079, -1.539, 1.633], [-3.079, 1.539, 1.633], [-6.157, -4.618, 1.633], [-3.079, -7.696, 1.633], [-4.618, -4.618, 2.721], [-4.618, -1.539, 2.721], [-4.618, 1.539, 2.721], [-7.696, -1.539, 2.721], [-1.539, -4.618, 2.721], [-1.539, -1.539, 2.721], [-1.539, 1.539, 2.721], [-7.696, -4.618, 2.721], [-4.618, -3.079, 3.81], [-4.618, 0.0, 3.81], [-4.618, 3.079, 3.81], [-7.696, 0.0, 3.81], [-1.539, -3.079, 3.81], [-1.539, 0.0, 3.81], [-4.618, -6.157, 3.81], [-7.696, -3.079, 3.81], [-3.076, -6.155, 4.9], [-3.077, -3.08, 4.899], [-3.08, -0.003, 4.901], [-6.158, -3.084, 4.894], [-6.158, -0.002, 4.899], [-6.156, 3.079, 4.896], [0.0, -0.002, 4.895], [-3.078, 3.078, 4.899], [-6.155, -1.55, 5.981], [-3.074, -7.698, 5.984], [-6.153, 4.617, 5.986], [-6.162, 1.542, 5.988], [-6.158, -4.618, 5.992], [-3.082, 1.538, 5.992], [-3.075, -1.545, 5.994], [-3.077, -4.614, 5.997], [-4.612, -7.697, 7.067], [-7.69, -1.552, 7.069], [-4.622, -1.555, 7.072], [-1.527, -1.544, 7.078], [-4.629, 1.544, 7.077], [-4.619, -4.612, 7.082], [-1.536, -4.61, 7.088], [-4.62, 4.613, 7.082], [-4.628, -0.014, 8.141], [-7.696, -0.018, 8.148], [-1.503, -0.001, 8.155], [-4.637, -6.156, 8.153], [-7.672, -3.087, 8.179], [-1.534, -3.065, 8.194], [-4.645, 3.084, 8.183], [-4.612, -3.081, 8.195], [-3.068, -0.004, 9.18], [-3.092, -6.161, 9.211], [-6.164, -0.018, 9.235], [-3.101, 3.077, 9.241], [-9.193, -3.081, 9.271], [-6.145, -3.09, 9.29], [-3.068, -3.067, 9.293], [-6.172, 3.087, 9.316], [-3.112, 1.525, 10.251], [-3.03, -1.492, 10.34], [-3.068, -7.68, 10.318], [-3.07, -4.641, 10.302], [-6.194, 1.51, 10.341], [-6.128, -1.558, 10.379], [-6.165, -4.649, 10.397], [-6.125, 4.639, 10.437], [-1.582, 1.342, 11.297], [-4.626, 1.279, 11.358], [-4.53, -1.086, 11.405], [-7.699, -1.203, 11.428], [-4.569, -4.718, 11.428], [-1.536, -1.196, 11.475], [-7.73, 1.192, 11.44], [-4.585, 4.574, 11.598], [-5.761, -2.698, 12.681], [-5.04, -6.471, 13.079], [-4.963, 2.722, 13.153], [-8.265, -2.744, 13.278], [-3.139, -1.998, 13.499], [-1.645, 0.186, 13.65], [-3.518, -4.542, 13.696], [-7.288, 2.488, 13.592], [-4.933, -0.032, 13.94], [-6.638, -4.699, 14.237], [-3.124, -7.036, 14.469], [-3.199, 1.758, 14.945], [-4.828, -2.825, 15.036], [-7.33, 0.541, 15.004], [-5.916, 5.216, 15.208], [-7.116, -1.998, 15.761], [-2.894, -0.835, 15.641], [-5.437, 2.657, 15.767], [-4.509, -5.52, 15.808], [-1.025, 0.973, 16.488], [-2.545, -3.616, 16.283], [-5.114, -0.077, 16.518], [-6.695, -4.64, 16.719], [-2.208, -6.311, 17.198], [-0.69, -1.81, 17.234], [-3.264, 1.804, 17.458], [-4.765, -2.831, 17.468], [-6.526, 1.628, 17.859], [-8.114, -2.96, 17.988], [-4.475, -5.502, 18.284], [-2.931, -0.898, 18.161], [-6.199, -1.042, 18.626], [-4.662, 3.556, 18.721], [-4.143, -8.213, 19.003], [-2.54, -3.608, 18.909], [-4.316, 0.834, 19.487], [-5.891, -3.763, 19.581], [-2.293, -6.396, 19.756], [-0.744, -1.697, 19.699], [-5.562, -6.491, 20.355], [-3.976, -1.906, 20.226], [-6.536, 1.778, 20.387], [-8.113, -2.956, 20.637]]}}, {"contact_face": "(100)", "contact_strains_percent": [5.8, 2.2], "area_angstrom2": 37.9, "formula": "C40Si66Ti13", "electron_barrier_eV": 0.18, "hole_barrier_eV": 2.04, "interface_energy_J_per_m2": 2.35, "k_mesh": [4, 4, 1], "largest_force_eV_per_angstrom": 0.048, "relaxation_settled": true, "thickest_mixed_layer_angstrom": 0.0, "contact_atoms": 36, "contact_atoms_over_3.6_angstrom_from_the_semiconductors": 24, "structure_from_the_learned_potential": {"lattice_angstrom": [[6.157, 0.0, 0.0], [0.0, 6.157, 0.0], [3.073, -0.02, 37.724]], "species": ["Ti", "Si", "Si", "Si", "Si", "Ti", "Ti", "Si", "Si", "Si", "Si", "C", "C", "C", "C", "Si", "Si", "Si", "Si", "C", "C", "C", "C", "Si", "Si", "Si", "Si", "C", "C", "C", "C", "Si", "Si", "Si", "Si", "C", "C", "C", "C", "Si", "Si", "Si", "Si", "C", "C", "C", "C", "Si", "Si", "Si", "Si", "C", "C", "C", "C", "Si", "Si", "Si", "Si", "C", "C", "C", "C", "Si", "Si", "Si", "Si", "C", "C", "C", "C", "Si", "Si", "Si", "Si", "C", "C", "C", "C", "Si", "Si", "Si", "Si", "C", "C", "C", "C", "Si", "Si", "Si", "Si", "Ti", "Ti", "Si", "Si", "Si", "Si", "Ti", "Ti", "Si", "Si", "Si", "Ti", "Si", "Si", "Ti", "Si", "Si", "Ti", "Si", "Si", "Ti", "Si", "Si", "Ti", "Si", "Si", "Ti", "Si"], "cartesian_positions_angstrom": [[3.067, 0.016, -13.63], [1.039, 2.088, -13.6], [5.1, 4.098, -13.601], [1.055, 4.907, -12.624], [5.093, 1.262, -12.619], [3.076, 3.087, -12.411], [-0.004, 3.086, -11.261], [1.799, 1.569, -10.376], [4.357, 4.596, -10.37], [4.309, 1.522, -10.32], [1.843, 4.643, -10.318], [4.57, 6.141, -9.281], [1.585, 0.027, -9.284], [1.498, 3.104, -9.243], [4.658, 3.061, -9.242], [-0.0, 0.005, -8.237], [3.078, 3.083, -8.169], [3.078, 6.162, -8.136], [-0.0, 3.081, -8.132], [0.0, 1.522, -7.097], [-0.001, 4.641, -7.099], [3.077, 1.549, -7.075], [3.079, 4.616, -7.076], [1.535, 4.622, -5.989], [4.621, 1.539, -5.988], [1.535, 1.537, -5.988], [4.622, 4.625, -5.989], [1.539, 0.0, -4.902], [1.534, 3.08, -4.906], [4.617, 0.002, -4.901], [4.622, 3.082, -4.906], [3.079, 3.079, -3.81], [3.079, 0.0, -3.81], [6.157, 3.079, -3.81], [6.157, 0.0, -3.81], [3.079, 4.618, -2.721], [3.079, 1.539, -2.721], [6.157, 4.618, -2.721], [6.157, 1.539, -2.721], [4.618, 1.539, -1.633], [4.618, 4.618, -1.633], [1.539, 1.539, -1.633], [1.539, 4.618, -1.633], [4.618, 3.079, -0.544], [4.618, 0.0, -0.544], [1.539, 3.079, -0.544], [1.539, 0.0, -0.544], [0.0, 0.0, 0.544], [0.0, 3.079, 0.544], [3.079, 0.0, 0.544], [3.079, 3.079, 0.544], [0.0, 1.539, 1.633], [0.0, 4.618, 1.633], [3.079, 1.539, 1.633], [3.079, 4.618, 1.633], [1.539, 4.618, 2.721], [1.539, 1.539, 2.721], [4.618, 4.618, 2.721], [4.618, 1.539, 2.721], [1.539, 0.0, 3.81], [1.539, 3.079, 3.81], [4.618, 0.0, 3.81], [4.618, 3.079, 3.81], [3.079, 3.076, 4.895], [3.079, -0.002, 4.899], [6.157, 3.077, 4.895], [6.157, -0.002, 4.895], [6.157, 4.616, 5.988], [6.159, 1.537, 5.987], [3.08, 1.541, 5.994], [3.078, 4.61, 5.992], [1.537, 1.54, 7.076], [1.535, 4.609, 7.075], [4.62, 4.61, 7.075], [4.624, 1.541, 7.075], [4.612, -0.003, 8.162], [1.545, 6.152, 8.162], [1.518, 3.076, 8.186], [4.639, 3.075, 8.185], [3.079, 3.073, 9.218], [6.157, 6.152, 9.223], [3.079, 6.15, 9.255], [0.001, 3.073, 9.325], [3.058, 1.574, 10.329], [3.1, 4.572, 10.331], [6.135, 1.487, 10.371], [0.022, 4.659, 10.371], [1.52, 1.225, 11.404], [4.64, 4.92, 11.408], [4.594, 1.272, 11.462], [1.564, 4.873, 11.465], [3.08, 3.071, 12.343], [3.079, 6.151, 13.498], [4.903, 4.128, 13.704], [1.257, 2.017, 13.707], [2.073, 4.126, 14.692], [4.073, 2.025, 14.694], [6.154, -0.003, 14.712], [6.156, 3.07, 15.847], [4.02, 5.217, 15.906], [2.131, 0.924, 15.908], [5.224, 0.948, 17.067], [3.073, 3.074, 17.043], [0.922, 5.195, 17.067], [0.961, 2.12, 18.225], [3.074, 6.149, 18.236], [5.187, 4.02, 18.227], [2.118, 4.026, 19.405], [6.151, 6.151, 19.404], [4.022, 2.118, 19.407], [4.023, 5.181, 20.584], [6.152, 3.07, 20.574], [2.122, 0.958, 20.587], [5.194, 0.923, 21.742], [3.07, 3.073, 21.767], [0.944, 5.219, 21.745], [0.924, 2.125, 22.905], [3.074, 6.145, 22.961], [5.219, 4.013, 22.905]]}, "structure_relaxed_in_r2scan": {"lattice_angstrom": [[6.157, 0.0, 0.0], [0.0, 6.157, 0.0], [3.074, -0.008, 37.584]], "species": ["Ti", "Si", "Si", "Si", "Si", "Ti", "Ti", "Si", "Si", "Si", "Si", "C", "C", "C", "C", "Si", "Si", "Si", "Si", "C", "C", "C", "C", "Si", "Si", "Si", "Si", "C", "C", "C", "C", "Si", "Si", "Si", "Si", "C", "C", "C", "C", "Si", "Si", "Si", "Si", "C", "C", "C", "C", "Si", "Si", "Si", "Si", "C", "C", "C", "C", "Si", "Si", "Si", "Si", "C", "C", "C", "C", "Si", "Si", "Si", "Si", "C", "C", "C", "C", "Si", "Si", "Si", "Si", "C", "C", "C", "C", "Si", "Si", "Si", "Si", "C", "C", "C", "C", "Si", "Si", "Si", "Si", "Ti", "Ti", "Si", "Si", "Si", "Si", "Ti", "Ti", "Si", "Si", "Si", "Ti", "Si", "Si", "Ti", "Si", "Si", "Ti", "Si", "Si", "Ti", "Si", "Si", "Ti", "Si", "Si", "Ti", "Si"], "cartesian_positions_angstrom": [[3.077, 0.004, -13.527], [1.066, 2.051, -13.533], [5.09, 4.111, -13.533], [1.036, 4.908, -12.604], [5.121, 1.252, -12.604], [3.079, 3.079, -12.32], [-0.001, 3.08, -11.172], [1.808, 1.541, -10.403], [4.348, 4.619, -10.402], [4.293, 1.537, -10.348], [1.864, 4.622, -10.348], [4.565, 6.154, -9.294], [1.592, 0.006, -9.294], [1.497, 3.088, -9.247], [4.66, 3.072, -9.247], [-0.0, 0.001, -8.255], [3.078, 3.08, -8.187], [3.078, 6.158, -8.142], [-0.0, 3.08, -8.131], [0.0, 1.517, -7.1], [-0.001, 4.642, -7.1], [3.077, 1.548, -7.079], [3.08, 4.611, -7.078], [1.535, 4.622, -5.995], [4.622, 1.537, -5.996], [1.534, 1.535, -5.995], [4.623, 4.623, -5.994], [1.541, 0.0, -4.901], [1.533, 3.078, -4.906], [4.616, 0.001, -4.901], [4.624, 3.08, -4.906], [3.079, 3.079, -3.81], [3.079, 0.0, -3.81], [6.157, 3.079, -3.81], [6.157, 0.0, -3.81], [3.079, 4.618, -2.721], [3.079, 1.539, -2.721], [6.157, 4.618, -2.721], [6.157, 1.539, -2.721], [4.618, 1.539, -1.633], [4.618, 4.618, -1.633], [1.539, 1.539, -1.633], [1.539, 4.618, -1.633], [4.618, 3.079, -0.544], [4.618, 0.0, -0.544], [1.539, 3.079, -0.544], [1.539, 0.0, -0.544], [0.0, 0.0, 0.544], [0.0, 3.079, 0.544], [3.079, 0.0, 0.544], [3.079, 3.079, 0.544], [0.0, 1.539, 1.633], [0.0, 4.618, 1.633], [3.079, 1.539, 1.633], [3.079, 4.618, 1.633], [1.539, 4.618, 2.721], [1.539, 1.539, 2.721], [4.618, 4.618, 2.721], [4.618, 1.539, 2.721], [1.539, 0.0, 3.81], [1.539, 3.079, 3.81], [4.618, 0.0, 3.81], [4.618, 3.079, 3.81], [3.078, 3.079, 4.902], [3.078, -0.001, 4.909], [6.157, 3.079, 4.902], [6.157, -0.001, 4.902], [6.157, 4.618, 5.996], [6.158, 1.538, 5.995], [3.079, 1.546, 6.002], [3.078, 4.611, 6.003], [1.535, 1.543, 7.092], [1.534, 4.612, 7.093], [4.622, 4.613, 7.093], [4.623, 1.544, 7.091], [4.609, 0.001, 8.177], [1.547, 6.155, 8.177], [1.515, 3.078, 8.199], [4.642, 3.077, 8.198], [3.079, 3.078, 9.231], [6.157, 6.156, 9.242], [3.078, 6.156, 9.287], [-0.0, 3.078, 9.355], [3.07, 1.58, 10.348], [3.086, 4.575, 10.348], [6.152, 1.485, 10.395], [0.004, 4.67, 10.395], [1.535, 1.214, 11.452], [4.621, 4.94, 11.452], [4.616, 1.269, 11.504], [1.54, 4.885, 11.503], [3.077, 3.077, 12.281], [3.076, 6.154, 13.43], [4.902, 4.114, 13.717], [1.251, 2.037, 13.717], [2.046, 4.141, 14.647], [4.106, 2.009, 14.647], [6.154, -0.003, 14.645], [6.154, 3.074, 15.814], [4.039, 5.205, 15.859], [2.113, 0.943, 15.859], [5.187, 0.984, 17.02], [3.075, 3.074, 16.974], [0.963, 5.163, 17.02], [1.009, 2.074, 18.186], [3.076, 6.152, 18.176], [5.142, 4.073, 18.186], [2.085, 4.064, 19.352], [6.153, 6.152, 19.352], [4.065, 2.083, 19.352], [4.075, 5.14, 20.518], [6.154, 3.073, 20.527], [2.075, 1.006, 20.518], [5.165, 0.961, 21.683], [3.074, 3.074, 21.728], [0.984, 5.185, 21.684], [0.944, 2.109, 22.844], [3.075, 6.151, 22.886], [5.205, 4.036, 22.844]]}}], "notes_on_the_results": {"notes": ["the chemical potentials given are in the middle of the range that the two crystals allow; the search could add or remove atoms at those, as if from a reservoir, and the interface energy includes what that gained; had the two crystals been their only source, with pure elements left over, the same cells would give about 2.5 J/m², or less if those elements reacted in turn"]}, "run_times": ["structure search with the learned potential PET-MAD, 3 runs (119 to 229 atoms): 745 to 1,120 s each on 16 vCPUs (AMD EPYC).", "r²SCAN relaxation in our DFT code, 3 runs (119 to 229 atoms): 50 to 220 s each on 16 vCPUs (AMD EPYC, Intel Xeon).", "r²SCAN single point in our DFT code (174 atoms): 300 s on 16 vCPUs (AMD EPYC).", "r²SCAN single point in our DFT code, 2 runs (119 to 229 atoms): 53 to 177 s each on 16 vCPUs (AMD EPYC)."]}